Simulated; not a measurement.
{"material": "amorphous SiO₂/largely crystalline HfO₂ with an oxide layer of 75% C and 25% Dy", "family": "dipole layers between amorphous silica and largely crystalline hafnia", "design": {"dopant": "Dy", "codopant": "C", "share": 75}, "added_cations_1e14_per_cm2": {"C": 5.44, "Dy": 1.81}, "method": "Learned potentials made this structure. NEP89 quenched the two films, and PET-MAD relaxed them, and then, with every mass set to 25 u, melted the middle of the stack at 5000 K, held it at 3200 K for 4.5 ps, cooled it to 1400 K in 9 ps and then to 100 K, and relaxed it. r²SCAN in our DFT code at 500 eV (PAW, Γ point, dipole correction) then relaxed it for up to 12 steps, towards 0.12 eV/Å. Atoms tagged 0 stayed where the potentials put them, and those tagged 2 moved as one body. The undoped stacks' and crystalline oxides' values were calculated beforehand in our DFT code, with the same PAW files. A threshold shift is the vacuum step of a blank, which is the same stack with a layer of HfO₂, less this stack's. The learned potential is poor for open 4f shells, so it melted Y in place of Dy, and only the DFT relaxation tells the two apart. There Dy is trivalent, with its 4f electrons held in the core, so their levels are left out of the gap. In trials with C alone, no chain of bonds joined the silica to the hafnia in 12 of 16 cells. The shift of such a cell is that of two separate faces with the oxide between them, and not of a bonded gate stack. About half of the carbon was free CO₂.", "check_against_measurements": "This method missed its check: for six elements, differences between mean shifts were 0.32 V off, where 0.25 was allowed and predicting no change gives 0.44. That supports a large change's direction, and not its size. The other quantities are unchecked. No measured shift was compared for C. Measured with Dy alone, in other stacks: about −0.25 V from a 1 nm cap, of which an unknown share reached the interface (Van Elshocht et al., Journal of Vacuum Science and Technology B 27, 209, 2009).", "limits": "There is no silicon channel, gate metal or fixed charge, and the layer was put at the interface by hand. The potentials have no explicit long-range electrostatics. PET-MAD's energies favour large dipoles more than r²SCAN's do, so it probably exaggerates differences between layers. The slab's free faces can set its gap. The melt's height is fixed by an assumed volume for each oxide, which the added thickness mostly repeats.", "note": "This is one small glass. Its step scatters from glass to glass by 0.6 to 1.2 V, depending on the layer, so only the mean of many is a prediction. A state's shares are as our DFT code divides it among the atoms, and another division would give other shares.", "caution": "Some of these results are doubtful; see the notes after them.", "zero_of_the_shifts": "The blank only adds HfO₂ to HfO₂, which should shift nothing, yet its vacuum step lies 0.26 ± 0.05 V from that of the stack with no layer, for an unknown cause. So the zero of these shifts is unsure by about that much, and those from the blank were mostly more negative than the measured ones.", "r2SCAN": {"vacuum_step_hafnia_less_silica_eV": -1.63, "slab_gap_eV": 3.857, "highest_filled_state_shares": {"Si": 0.02, "O": 0.96, "Hf": 0.01, "Dy": 0.01, "C": 0.0}, "lowest_empty_state_shares": {"Si": 0.0, "O": 0.41, "Hf": 0.59, "Dy": 0.0, "C": 0.0}, "threshold_shift_V": -0.222, "largest_force_left_eV_per_angstrom": 0.31, "dopants": {"C": {"effective_coordination_number": 2.61, "oxygen_bond_angstrom": 1.241, "share_of_its_oxygens_on_Si": 0.12, "share_of_its_oxygens_on_Hf": 0.5}, "Dy": {"effective_coordination_number": 4.88, "oxygen_bond_angstrom": 2.227, "share_of_its_oxygens_on_Si": 0.45, "share_of_its_oxygens_on_Hf": 0.27}}, "Si_O_Si_bridges": 45, "oxygens_on_one_Si": 6, "O_O_bonds": 0}, "structure_from_the_learned_potentials": {"cell_angstrom": [10.5, 10.5, 30.0], "elements": "Si Si Si O O O O O Si O O O O O O O O O Si O Si O O O Si O O O O O Si O Si O O Si Si O Si Si Si O O O Si O O O Si O O Si O Si Si O O O O O O O O Si O O O Si Si O Si Si Hf O O Hf Hf O Hf O O O O O O Hf O Hf O Hf Hf O O Hf Hf O O O O Hf O O Hf O O O O Hf Hf Hf O Hf O O O O O Hf O O O O O Hf O Hf Hf O Hf O O O Hf O Hf O O O O O Hf O O O O Dy C O C O O O O O Dy O O C C O O C O C O O O", "tags": "10100011001001011011010010101011010110001111011001101101000110010101100012212221222112122222121212221112112111221111212111212122111122222121112111111111111111111111111", "positions_angstrom": [[5.132, 9.276, 10.615], [5.356, 6.507, 5.853], [5.565, 1.491, 9.152], [4.18, 5.397, 5.692], [1.628, 4.806, 5.62], [1.114, 8.47, 7.787], [5.815, 0.053, 9.839], [4.861, 2.412, 10.212], [8.049, 5.33, 6.065], [6.78, 2.412, 8.518], [1.327, 1.33, 10.481], [6.089, 2.103, 6.001], [2.906, 4.525, 7.916], [5.1, 1.239, 13.608], [0.042, 10.028, 5.988], [8.691, 3.58, 11.615], [5.323, 3.677, 12.399], [6.75, 5.894, 5.26], [3.054, 5.541, 9.185], [9.379, 1.48, 12.907], [1.043, 8.726, 6.195], [5.619, 7.987, 9.717], [2.514, 9.02, 5.636], [9.442, 9.755, 8.321], [0.161, 1.902, 9.518], [4.476, 9.098, 7.539], [3.508, 9.165, 10.247], [7.927, 3.803, 6.573], [2.47, 10.338, 12.16], [8.487, 1.21, 6.77], [9.648, 4.456, 10.692], [5.355, 9.169, 12.18], [0.017, 8.71, 8.945], [10.249, 5.712, 11.54], [3.513, 2.834, 5.979], [2.09, 1.43, 11.913], [0.006, 2.242, 13.864], [0.571, 7.324, 5.534], [4.574, 1.642, 6.352], [4.758, 7.742, 8.373], [6.101, 2.366, 13.032], [1.405, 1.661, 13.359], [7.0, 1.611, 11.817], [7.149, 2.781, 14.15], [0.358, 5.767, 5.973], [0.202, 3.504, 9.853], [0.806, 9.266, 10.236], [5.62, 6.753, 7.436], [9.351, 6.058, 8.499], [1.788, 5.757, 10.17], [8.715, 5.032, 9.526], [4.083, 9.208, 5.958], [4.089, 4.883, 10.293], [1.3, 6.183, 11.649], [9.804, 0.37, 7.192], [9.718, 7.384, 9.334], [4.896, 7.964, 5.234], [0.142, 5.61, 7.594], [4.504, 1.344, 7.957], [9.225, 1.411, 10.197], [2.958, 2.792, 11.776], [0.369, 1.413, 7.897], [4.37, 0.25, 5.534], [4.283, 3.518, 11.17], [9.456, 5.36, 5.238], [1.846, 7.697, 11.927], [3.315, 7.041, 8.539], [2.158, 9.104, 11.116], [8.539, 1.974, 11.575], [8.207, 6.273, 7.385], [3.06, 4.377, 6.293], [7.349, 2.369, 6.982], [6.621, 7.384, 18.842], [9.9, 5.22, 24.71], [6.404, 8.027, 24.765], [7.886, 4.936, 20.637], [1.154, 9.178, 24.334], [9.902, 10.47, 24.711], [8.151, 3.927, 24.339], [6.781, 7.97, 16.845], [1.152, 7.708, 22.944], [1.151, 5.184, 22.752], [2.901, 5.22, 24.706], [9.604, 1.378, 21.156], [6.33, 1.132, 21.162], [2.902, 1.344, 23.236], [2.794, 9.111, 21.021], [8.154, 9.177, 24.339], [6.399, 2.777, 24.766], [6.401, 1.341, 23.241], [1.152, 3.928, 24.334], [8.15, 2.456, 22.952], [6.741, 9.296, 19.592], [2.903, 6.594, 23.236], [9.702, 2.422, 19.375], [4.66, 10.433, 22.753], [5.656, 5.513, 18.574], [2.903, 8.03, 24.761], [4.658, 5.184, 22.754], [4.652, 3.928, 24.336], [6.563, 6.504, 21.074], [2.718, 10.427, 15.29], [4.649, 5.621, 20.501], [8.153, 7.707, 22.95], [8.335, 6.285, 19.088], [3.446, 4.035, 20.285], [8.151, 5.181, 22.756], [1.31, 4.886, 20.688], [0.94, 8.39, 20.81], [9.442, 5.114, 17.625], [4.655, 7.708, 22.948], [9.9, 1.342, 23.238], [2.761, 6.346, 21.136], [1.051, 5.689, 18.769], [1.019, 5.113, 15.122], [4.754, 7.638, 19.715], [8.151, 10.432, 22.756], [6.156, 0.617, 17.953], [6.402, 5.218, 24.713], [9.697, 9.184, 20.576], [7.031, 2.102, 16.787], [7.9, 4.967, 16.484], [1.15, 10.433, 22.752], [8.22, 10.456, 20.629], [9.905, 8.029, 24.762], [4.626, 9.451, 20.684], [4.656, 9.178, 24.336], [1.15, 2.457, 22.945], [6.581, 3.891, 17.518], [10.474, 6.583, 21.113], [8.247, 1.046, 18.957], [9.792, 4.139, 20.593], [6.404, 6.591, 23.24], [4.653, 2.458, 22.946], [9.901, 6.593, 23.237], [6.403, 10.468, 24.715], [2.904, 10.47, 24.704], [1.773, 5.372, 13.027], [2.9, 2.78, 24.76], [0.026, 6.911, 17.276], [4.806, 2.374, 20.372], [2.886, 1.517, 21.026], [9.902, 2.779, 24.763], [6.976, 6.253, 13.147], [2.777, 1.937, 16.447], [4.886, 9.774, 14.221], [0.98, 4.794, 13.963], [5.314, 2.562, 18.49], [0.808, 6.888, 18.274], [6.088, 3.956, 20.808], [7.824, 9.938, 16.893], [8.022, 3.757, 18.882], [5.134, 7.104, 14.27], [4.576, 0.387, 19.37], [8.057, 1.163, 15.169], [5.228, 10.432, 16.448], [0.157, 3.86, 13.475], [1.815, 1.584, 20.233], [6.06, 6.676, 13.698], [1.314, 0.639, 19.634], [1.261, 2.761, 20.116], [7.216, 9.022, 16.222], [10.327, 3.41, 17.77], [2.761, 0.935, 15.882], [1.295, 7.917, 18.817], [10.061, 1.869, 15.326], [7.079, 9.185, 14.954]]}, "structure_after_r2SCAN": {"cell_angstrom": [10.5, 10.5, 30.0], "elements": "Si Si Si O O O O O Si O O O O O O O O O Si O Si O O O Si O O O O O Si O Si O O Si Si O Si Si Si O O O Si O O O Si O O Si O Si Si O O O O O O O O Si O O O Si Si O Si Si Hf O O Hf Hf O Hf O O O O O O Hf O Hf O Hf Hf O O Hf Hf O O O O Hf O O Hf O O O O Hf Hf Hf O Hf O O O O O Hf O O O O O Hf O Hf Hf O Hf O O O Hf O Hf O O O O O Hf O O O O Dy C O C O O O O O Dy O O C C O O C O C O O O", "tags": "10100011001001011011010010101011010110001111011001101101000110010101100012212221222112122222121212221112112111221111212111212122111122222121112111111111111111111111111", "positions_angstrom": [[5.185, 9.285, 10.579], [5.356, 6.507, 5.853], [5.587, 1.462, 9.137], [4.18, 5.397, 5.692], [1.628, 4.806, 5.62], [1.114, 8.47, 7.787], [5.905, 0.015, 9.764], [4.858, 2.287, 10.264], [8.049, 5.33, 6.065], [6.78, 2.412, 8.518], [1.407, 1.391, 10.441], [6.089, 2.103, 6.001], [2.906, 4.525, 7.916], [5.152, 1.352, 13.489], [0.042, 10.028, 5.988], [8.805, 3.604, 11.625], [5.417, 3.766, 12.289], [6.75, 5.894, 5.26], [3.109, 5.533, 9.178], [9.488, 1.51, 12.864], [1.043, 8.726, 6.195], [5.624, 7.961, 9.715], [2.514, 9.02, 5.636], [9.442, 9.755, 8.321], [0.221, 1.938, 9.491], [4.476, 9.098, 7.539], [3.553, 9.21, 10.216], [7.927, 3.803, 6.573], [2.524, 10.403, 12.109], [8.487, 1.21, 6.77], [9.712, 4.484, 10.666], [5.428, 9.221, 12.138], [0.017, 8.71, 8.945], [10.31, 5.746, 11.508], [3.513, 2.834, 5.979], [2.184, 1.504, 11.865], [0.111, 2.243, 13.85], [0.571, 7.324, 5.534], [4.574, 1.642, 6.352], [4.758, 7.742, 8.373], [6.179, 2.464, 12.942], [1.518, 1.733, 13.324], [7.088, 1.655, 11.766], [7.226, 2.899, 14.043], [0.358, 5.767, 5.973], [0.258, 3.545, 9.81], [0.832, 9.298, 10.213], [5.62, 6.753, 7.436], [9.351, 6.058, 8.499], [1.942, 5.711, 10.294], [8.729, 5.032, 9.533], [4.083, 9.208, 5.958], [4.24, 4.853, 10.154], [1.342, 6.24, 11.689], [9.804, 0.37, 7.192], [9.732, 7.379, 9.34], [4.896, 7.964, 5.234], [0.142, 5.61, 7.594], [4.504, 1.344, 7.957], [9.301, 1.442, 10.174], [2.994, 2.912, 11.734], [0.369, 1.413, 7.897], [4.37, 0.25, 5.534], [4.358, 3.535, 11.095], [9.456, 5.36, 5.238], [1.891, 7.756, 11.903], [3.315, 7.041, 8.539], [2.2, 9.161, 11.079], [8.628, 2.006, 11.548], [8.207, 6.273, 7.385], [3.06, 4.377, 6.293], [7.349, 2.369, 6.982], [6.979, 7.598, 18.614], [10.239, 5.476, 24.425], [6.742, 8.283, 24.48], [8.258, 5.189, 20.321], [1.493, 9.434, 24.049], [10.241, 10.726, 24.426], [8.49, 4.184, 24.054], [7.026, 8.073, 16.568], [1.491, 7.965, 22.659], [1.489, 5.44, 22.467], [3.24, 5.477, 24.42], [9.936, 1.649, 20.867], [6.683, 1.393, 20.878], [3.241, 1.601, 22.95], [3.148, 9.38, 20.786], [8.493, 9.434, 24.054], [6.738, 3.034, 24.481], [6.74, 1.598, 22.956], [1.49, 4.185, 24.048], [8.488, 2.713, 22.667], [7.073, 9.546, 19.336], [3.242, 6.851, 22.95], [10.038, 2.673, 19.067], [4.999, 10.69, 22.468], [6.015, 5.743, 18.326], [3.242, 8.287, 24.476], [4.996, 5.441, 22.469], [4.991, 4.184, 24.051], [6.925, 6.772, 20.778], [2.86, 10.235, 15.262], [4.985, 5.876, 20.218], [8.492, 7.964, 22.664], [8.685, 6.501, 18.747], [3.787, 4.302, 19.982], [8.49, 5.437, 22.47], [1.614, 5.166, 20.389], [1.298, 8.666, 20.566], [9.854, 5.354, 17.131], [4.993, 7.965, 22.662], [10.239, 1.598, 22.953], [3.085, 6.615, 20.856], [1.298, 5.993, 18.468], [0.555, 5.374, 15.149], [5.09, 7.878, 19.448], [8.49, 10.688, 22.471], [6.477, 0.832, 17.779], [6.74, 5.475, 24.428], [10.046, 9.44, 20.356], [7.366, 2.279, 16.609], [8.191, 5.154, 16.168], [1.489, 10.69, 22.466], [8.572, 10.711, 20.355], [10.244, 8.286, 24.477], [4.975, 9.675, 20.435], [4.994, 9.434, 24.051], [1.489, 2.713, 22.659], [6.935, 4.101, 17.27], [10.804, 6.849, 20.831], [8.612, 1.256, 18.669], [10.135, 4.382, 20.343], [6.742, 6.848, 22.954], [4.991, 2.715, 22.661], [10.24, 6.849, 22.952], [6.741, 10.724, 24.429], [3.242, 10.727, 24.419], [1.64, 5.58, 13.215], [3.239, 3.037, 24.474], [0.312, 7.294, 17.016], [5.134, 2.652, 20.12], [3.2, 1.798, 20.761], [10.241, 3.036, 24.478], [6.991, 6.479, 12.982], [2.612, 1.583, 16.656], [5.023, 9.897, 14.177], [0.779, 4.946, 14.02], [5.63, 2.794, 18.246], [1.083, 7.216, 18.009], [6.432, 4.218, 20.537], [8.057, 10.039, 16.681], [8.374, 3.963, 18.619], [5.181, 7.274, 14.203], [4.884, 0.621, 19.143], [8.13, 1.19, 14.962], [5.522, 10.668, 16.257], [0.216, 3.884, 13.513], [2.134, 1.872, 19.964], [6.096, 6.883, 13.577], [1.617, 0.924, 19.377], [1.599, 3.053, 19.831], [7.442, 9.143, 15.992], [10.706, 3.663, 17.482], [2.751, 0.668, 15.974], [1.625, 8.208, 18.574], [10.157, 1.821, 15.284], [7.264, 9.357, 14.73]]}, "notes_on_the_results": {"known_limit": "Where our DFT code holds a lanthanide's 4f shell in the core, it uses pslibrary's PAW files with an added f projector. That projector was set by agreement with VASP, so a repeat in VASP isn't wholly independent. "}, "run_times": ["melt and quench of 2 cells with the learned potential PET-MAD, 64 runs (167 atoms): 2,157 to 5,094 s each on 4 vCPUs (AMD EPYC, Intel Xeon).", "r²SCAN relaxation in our DFT code, 122 runs (167 atoms): 182 to 1,385 s each on 16 vCPUs (AMD EPYC, Intel Xeon).", "HSE06 single point in our DFT code, 4 runs (167 atoms): 470 to 719 s each on 16 vCPUs (AMD EPYC).", "r²SCAN relaxation in our DFT code (167 atoms): 643 s on 16 vCPUs (AMD EPYC)."]}